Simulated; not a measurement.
{"formula": "AuRhS2", "space_group": "P2/c", "property": "refractive index and optical absorption", "method": {"name": "r²SCAN by independent particles, moved to HSE06's gap, without excitons, local fields, phonons or spin–orbit coupling", "program": "dft"}, "notes": ["The onsets share the error of HSE06's gap. In our tests on 13 compounds of Ru, Rh or Os without moments, to which it gave under 2.3 eV, HSE06's gap was always wider than the measured one, by 0.35 eV on average.", "Coordinates of k are in the reciprocal axes of the conventional cell."], "caution": "Some of these results are doubtful; see the notes after them.", "values": {"refractive_index_at_long_wavelengths": 3.64, "electronic_permittivity": 13.3, "refractive_index_at_589_nm": 4.64, "refractive_index_at_589_nm_by_polarisation": {"at 36° from a": 4.18, "along b": 4.5, "at 45° from c": 5.2}, "birefringence_at_long_wavelengths": 0.384, "birefringence_at_589_nm": 1.021, "abbe_number": null, "onset_of_direct_absorption_at_1_per_μm_eV": 1.04, "onset_above_band_gap_eV": 0.02, "onset_of_direct_absorption_at_10_per_μm_eV": 1.9, "direct_absorption_at_589_nm_per_μm": 16, "efficiency_of_an_ideal_solar_cell_0.5_μm_thick_by_direct_absorption_percent": 30.3}, "structure": {"cell": {"a": 6.821, "b": 3.556, "c": 6.167, "beta": 98.24}, "sites": [["Au", "2a", 0, 0, 0], ["Rh", "2f", 0.5, 0.2481, 0.25], ["S", "4g", 0.3226, 0.2321, 0.5535]], "relaxed_in": "r²SCAN", "starting_structure": "a calculated one from the Alexandria database"}, "ground_state": {"method": "r²SCAN", "program": "dft", "energy_above_hull_meV_per_atom": 59, "magnetic_order": "none"}, "notes_on_the_results": {"notes": ["The shift to HSE06's gap, of 0.61 eV, is probably set by d or f levels. It would then be false for the other transitions, and this spectrum far from the real one.", "Every transition is moved up by 0.61 eV, which makes the least direct gap 1.02 eV, as in HSE06. That is also its band gap.", "The transition across r²SCAN's least direct gap, at the zone-boundary point k = (0, 0.5, 0), is allowed: its Kane energy 2|p|²/m is 1.49 eV, as a mean over polarisations.", "Some polarisation reaches 1 per μm at 1.02 eV, and at 1.75 eV all of them do, a spread of 0.72 eV. The first polarisation lies at 32° from c and the last along b, 90° apart.", "Up to 8 eV, the mean ε₂, smoothed by 0.1 eV, has a peak of 15 at 3.3 eV.", "Light of 589 nm lies above the direct gap, so the index there is the real part of a complex one, which we haven't tested and which can change fast with the wavelength. The mean index doesn't rise from 656 nm to 486, where it is 4.40 and 4.27, so it has no Abbe number.", "Sunlight (AM1.5G) offers 47.0 mA/cm² above the band gap of 1.02 eV, of which a film 500 nm thick on a mirror, with no reflection at its front, absorbs 45.1. With only the radiative loss of a perfect absorber with that gap, a film's efficiency would be 30.3%. That is as uncertain as the absorption near the edge.", "The shift exceeds the gap that it corrects, so the strength of the absorption near the edge is uncertain. If p, d or f levels of Au form a band edge, spin–orbit coupling mixes them, which can shrink the spread between polarisations.", "Spin–orbit coupling, which is left out, narrows the least direct gap by 0.07 eV, and may move the onsets by as much.", "The remaining notes are on the crystal's structure and ground state.", "The crystal lies 59 meV per atom above another structure of this formula, one from OQMD in space group R-3m.", "In r²SCAN, a gap as narrow as this crystal's is often half the real one, or less."], "on_the_method": {"known_error": "In our test on pyrite, in which so large a shift was set by d levels, this method put the edge of absorption over 1 eV too high."}}, "run_times": {"this_property": ["HSE06 single point with band energies (8 atoms, 120 k-points, bands at 4 k-points): 22 s on 16 vCPUs (Intel Xeon).", "r²SCAN single point with independent-particle optics (8 atoms, 210 k-points, 105-point k-mesh for the optics, 88 bands, k·p interpolation between the k-points): 36 s on 4 vCPUs (AMD EPYC).", "r²SCAN single point with independent-particle optics (8 atoms, 210 k-points, 1 k-point for the optics, 21 empty bands): 19 s on 4 vCPUs (AMD EPYC).", "Together these used 9.5 vCPU-minutes."]}}